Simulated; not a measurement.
{"material": "amorphous SiO₂/largely crystalline HfO₂ with an oxide layer of 75% Dy and 25% La", "family": "dipole layers between amorphous silica and largely crystalline hafnia", "design": {"dopant": "La", "codopant": "Dy", "share": 75}, "added_cations_1e14_per_cm2": {"Dy": 5.44, "La": 1.81}, "method": "Learned potentials made this structure. NEP89 quenched the two films, and PET-MAD relaxed them, and then, with every mass set to 25 u, melted the middle of the stack at 5000 K, held it at 3200 K for 4.5 ps, cooled it to 1400 K in 9 ps and then to 100 K, and relaxed it. r²SCAN in our DFT code at 500 eV (PAW, Γ point, dipole correction) then relaxed it for up to 12 steps, towards 0.12 eV/Å. Atoms tagged 0 stayed where the potentials put them, and those tagged 2 moved as one body. The undoped stacks' and crystalline oxides' values were calculated beforehand in our DFT code, with the same PAW files. A threshold shift is the vacuum step of a blank, which is the same stack with a layer of HfO₂, less this stack's. The learned potential is poor for open 4f shells, so it melted Y in place of Dy, and only the DFT relaxation tells the two apart. There Dy is trivalent, with its 4f electrons held in the core, so their levels are left out of the gap.", "check_against_measurements": "This method missed its check: for six elements, differences between mean shifts were 0.32 V off, where 0.25 was allowed and predicting no change gives 0.44. That supports a large change's direction, and not its size. The other quantities are unchecked. Measured with Dy alone, in other stacks: about −0.25 V from a 1 nm cap, of which an unknown share reached the interface (Van Elshocht et al., Journal of Vacuum Science and Technology B 27, 209, 2009).", "limits": "There is no silicon channel, gate metal or fixed charge, and the layer was put at the interface by hand. The potentials have no explicit long-range electrostatics. PET-MAD's energies favour large dipoles more than r²SCAN's do, so it probably exaggerates differences between layers. The slab's free faces can set its gap. The melt's height is fixed by an assumed volume for each oxide, which the added thickness mostly repeats.", "note": "This is one small glass. Its step scatters from glass to glass by 0.6 to 1.2 V, depending on the layer, so only the mean of many is a prediction. A state's shares are as our DFT code divides it among the atoms, and another division would give other shares.", "caution": "Some of these results are doubtful; see the notes after them.", "zero_of_the_shifts": "The blank only adds HfO₂ to HfO₂, which should shift nothing, yet its vacuum step lies 0.26 ± 0.05 V from that of the stack with no layer, for an unknown cause. So the zero of these shifts is unsure by about that much, and those from the blank were mostly more negative than the measured ones.", "threshold_shift_of_all_cells_V": {"mean": -0.403, "standard_error": 0.076, "cells": 128, "mean_from_the_stack_with_no_layer": -0.138}, "r2SCAN": {"vacuum_step_hafnia_less_silica_eV": -0.017, "slab_gap_eV": 3.902, "highest_filled_state_shares": {"O": 0.96, "Si": 0.0, "Hf": 0.04, "Dy": 0.0, "La": 0.0}, "lowest_empty_state_shares": {"O": 0.63, "Si": 0.09, "Hf": 0.13, "Dy": 0.11, "La": 0.03}, "threshold_shift_V": -1.575, "largest_force_left_eV_per_angstrom": 0.059, "dopants": {"Dy": {"effective_coordination_number": 4.96, "oxygen_bond_angstrom": 2.253, "share_of_its_oxygens_on_Si": 0.22, "share_of_its_oxygens_on_Hf": 0.7}, "La": {"effective_coordination_number": 6.01, "oxygen_bond_angstrom": 2.472, "share_of_its_oxygens_on_Si": 0.29, "share_of_its_oxygens_on_Hf": 0.64}}, "Si_O_Si_bridges": 45, "oxygens_on_one_Si": 6, "O_O_bonds": 0}, "structure_from_the_learned_potentials": {"cell_angstrom": [10.5, 10.5, 29.0], "elements": "O O O Si O O Si O O Si Si Si O O Si Si O Si O Si O Si Si Si O O Si O Si O O O Si Si O O Si O O Si O O Si O O O O O O O O O O Si O Si Si O O Si O O O O O O O O Si O O O O O O O Hf Hf Hf Hf Hf Hf O Hf O Hf O O O O Hf O Hf O O O Hf O O Hf O O O O O O Hf Hf O O O O Hf Hf O O O O O O O O O O Hf O O O O O Hf Hf Hf Hf O Hf O Hf O O O O O Hf O O O O Dy O Dy O Dy La O O Dy La O Dy O O Dy O", "tags": "10010000100000111011110111110010001010000100001011110011000110000111010121122221211111121222112222112211111121212121211121222121221122221212122111111111111111111111", "positions_angstrom": [[10.412, 7.644, 12.087], [1.394, 6.51, 7.312], [8.62, 4.161, 5.054], [0.444, 6.602, 10.992], [8.257, 10.079, 8.594], [5.277, 7.773, 5.526], [3.845, 8.242, 6.094], [9.301, 0.424, 6.492], [5.057, 8.375, 9.984], [4.896, 7.31, 8.804], [1.675, 0.043, 8.68], [8.517, 4.153, 8.182], [9.757, 8.275, 7.226], [2.667, 0.768, 7.643], [8.448, 10.324, 10.186], [7.141, 2.344, 11.082], [6.225, 1.924, 12.3], [6.628, 7.547, 6.38], [4.234, 5.998, 9.56], [3.512, 0.878, 10.883], [4.085, 1.892, 9.779], [6.067, 6.605, 12.667], [4.367, 3.67, 6.097], [5.691, 9.153, 11.234], [9.89, 9.752, 10.673], [2.068, 6.699, 14.788], [8.366, 5.107, 11.079], [2.056, 6.402, 11.126], [2.022, 5.938, 5.929], [6.277, 7.185, 7.947], [7.157, 9.634, 10.86], [3.202, 4.806, 5.962], [3.911, 0.792, 6.632], [8.727, 9.536, 7.143], [6.43, 2.69, 9.613], [3.847, 7.892, 7.698], [10.292, 9.277, 12.199], [3.892, 2.138, 5.674], [4.679, 3.568, 7.686], [0.535, 7.675, 8.032], [0.061, 2.708, 6.223], [9.96, 5.313, 11.414], [7.195, 4.681, 5.724], [7.486, 8.92, 6.312], [1.434, 8.998, 8.276], [0.747, 5.16, 5.212], [6.341, 7.636, 19.401], [3.81, 9.864, 5.851], [0.09, 7.041, 9.475], [8.371, 1.354, 10.7], [5.854, 8.218, 12.543], [3.044, 1.678, 12.221], [7.202, 4.192, 7.262], [10.064, 4.243, 5.874], [7.313, 6.176, 11.669], [3.516, 5.655, 11.002], [5.148, 2.332, 8.615], [7.341, 6.294, 5.663], [0.371, 0.977, 8.478], [2.762, 3.258, 12.656], [2.289, 0.088, 10.178], [2.702, 7.331, 5.34], [9.688, 4.899, 7.325], [8.979, 2.593, 8.299], [5.714, 4.137, 5.246], [3.148, 4.111, 11.3], [8.057, 3.639, 11.745], [8.214, 4.99, 9.502], [9.943, 1.676, 7.347], [4.598, 6.042, 12.164], [5.21, 1.019, 7.628], [4.601, 10.33, 11.559], [9.951, 0.943, 23.946], [2.92, 4.93, 16.767], [2.371, 1.701, 18.78], [1.202, 3.336, 21.93], [2.954, 4.753, 22.411], [1.202, 2.09, 23.518], [8.208, 7.335, 23.521], [10.098, 2.156, 17.036], [6.454, 4.754, 22.411], [8.032, 0.587, 19.344], [6.115, 3.659, 15.824], [8.084, 6.79, 20.045], [0.718, 3.886, 17.462], [6.085, 2.387, 17.467], [4.725, 3.61, 18.357], [8.213, 8.584, 21.938], [7.026, 2.31, 19.443], [1.203, 5.864, 22.131], [9.954, 9.999, 22.424], [1.205, 8.585, 21.938], [2.669, 3.643, 18.366], [6.767, 5.005, 20.299], [9.958, 8.631, 23.9], [2.953, 8.633, 23.894], [8.203, 2.088, 23.516], [2.951, 3.386, 23.886], [0.67, 6.922, 17.429], [8.436, 3.817, 19.417], [9.952, 3.384, 23.891], [4.702, 0.615, 22.127], [1.312, 1.369, 16.379], [5.657, 6.408, 16.838], [6.495, 10.083, 20.294], [9.393, 0.204, 17.513], [4.712, 9.002, 19.806], [2.872, 0.328, 17.037], [4.705, 5.868, 22.123], [6.435, 10.158, 15.006], [6.451, 3.384, 23.882], [9.742, 2.169, 19.18], [2.951, 10.001, 22.42], [1.761, 8.668, 14.502], [2.958, 6.19, 23.939], [8.258, 8.358, 16.578], [8.205, 0.611, 22.132], [9.75, 5.167, 20.323], [4.37, 9.581, 17.934], [2.707, 4.837, 19.909], [2.953, 0.945, 23.942], [8.17, 3.3, 17.368], [1.201, 0.613, 22.133], [4.7, 3.341, 21.927], [6.453, 10.002, 22.419], [9.767, 4.986, 15.172], [6.455, 6.191, 23.938], [0.214, 9.052, 15.574], [8.209, 3.336, 21.93], [8.206, 5.864, 22.127], [10.029, 8.706, 17.515], [1.199, 0.444, 19.82], [4.702, 2.091, 23.512], [4.706, 7.337, 23.517], [9.954, 6.189, 23.943], [9.955, 4.751, 22.415], [9.576, 7.889, 19.33], [1.205, 7.336, 23.522], [9.299, 1.944, 15.122], [6.456, 8.633, 23.891], [3.622, 7.342, 19.537], [4.704, 8.59, 21.935], [6.451, 0.944, 23.94], [1.035, 5.532, 16.143], [3.793, 3.498, 13.874], [6.318, 6.086, 14.154], [4.4, 1.544, 16.532], [1.234, 3.437, 13.106], [8.628, 10.266, 15.125], [1.334, 9.666, 18.284], [9.731, 3.44, 13.632], [9.862, 10.31, 20.322], [6.113, 8.831, 16.738], [4.962, 1.183, 14.116], [8.146, 5.663, 18.345], [6.847, 0.446, 17.674], [5.071, 5.78, 18.998], [1.357, 6.906, 19.828], [3.18, 9.782, 15.289], [7.66, 5.32, 16.278], [2.918, 10.005, 20.371], [1.265, 9.607, 12.82], [4.538, 5.102, 15.257], [9.125, 9.755, 13.16]]}, "structure_after_r2SCAN": {"cell_angstrom": [10.5, 10.5, 29.0], "elements": "O O O Si O O Si O O Si Si Si O O Si Si O Si O Si O Si Si Si O O Si O Si O O O Si Si O O Si O O Si O O Si O O O O O O O O O O Si O Si Si O O Si O O O O O O O O Si O O O O O O O Hf Hf Hf Hf Hf Hf O Hf O Hf O O O O Hf O Hf O O O Hf O O Hf O O O O O O Hf Hf O O O O Hf Hf O O O O O O O O O O Hf O O O O O Hf Hf Hf Hf O Hf O Hf O O O O O Hf O O O O Dy O Dy O Dy La O O Dy La O Dy O O Dy O", "tags": "10010000100000111011110111110010001010000100001011110011000110000111010121122221211111121222112222112211111121212121211121222121221122221212122111111111111111111111", "positions_angstrom": [[10.382, 7.742, 12.063], [1.394, 6.51, 7.312], [8.62, 4.161, 5.054], [0.426, 6.673, 11.003], [8.257, 10.079, 8.594], [5.277, 7.773, 5.526], [3.845, 8.242, 6.094], [9.301, 0.424, 6.492], [5.072, 8.41, 9.95], [4.896, 7.31, 8.804], [1.675, 0.043, 8.68], [8.517, 4.153, 8.182], [9.757, 8.275, 7.226], [2.667, 0.768, 7.643], [8.44, 10.385, 10.171], [7.142, 2.403, 11.028], [6.193, 1.987, 12.2], [6.628, 7.547, 6.38], [4.224, 6.023, 9.557], [3.488, 0.919, 10.866], [4.08, 1.921, 9.764], [6.067, 6.686, 12.572], [4.367, 3.67, 6.097], [5.671, 9.222, 11.196], [9.89, 9.794, 10.577], [2.096, 6.917, 14.554], [8.327, 5.203, 11.015], [2.036, 6.457, 11.134], [2.022, 5.938, 5.929], [6.277, 7.185, 7.947], [7.125, 9.736, 10.836], [3.202, 4.806, 5.962], [3.911, 0.792, 6.632], [8.727, 9.536, 7.143], [6.449, 2.721, 9.55], [3.847, 7.892, 7.698], [10.286, 9.386, 12.118], [3.892, 2.138, 5.674], [4.679, 3.568, 7.686], [0.535, 7.675, 8.032], [0.061, 2.708, 6.223], [9.905, 5.405, 11.416], [7.195, 4.681, 5.724], [7.486, 8.92, 6.312], [1.434, 8.998, 8.276], [0.747, 5.16, 5.212], [6.344, 7.952, 19.039], [3.81, 9.864, 5.851], [0.083, 7.05, 9.468], [8.388, 1.425, 10.664], [5.821, 8.286, 12.497], [3.0, 1.743, 12.169], [7.202, 4.192, 7.262], [10.064, 4.243, 5.874], [7.253, 6.293, 11.5], [3.492, 5.706, 10.993], [5.148, 2.332, 8.615], [7.341, 6.294, 5.663], [0.371, 0.977, 8.478], [2.739, 3.332, 12.576], [2.285, 0.108, 10.163], [2.702, 7.331, 5.34], [9.688, 4.899, 7.325], [8.979, 2.593, 8.299], [5.714, 4.137, 5.246], [3.149, 4.154, 11.21], [8.006, 3.737, 11.667], [8.222, 5.056, 9.445], [9.943, 1.676, 7.347], [4.577, 6.095, 12.159], [5.21, 1.019, 7.628], [4.563, 10.369, 11.526], [9.953, 1.275, 23.651], [2.926, 5.202, 16.539], [2.355, 1.995, 18.519], [1.203, 3.668, 21.635], [2.956, 5.085, 22.117], [1.203, 2.422, 23.223], [8.209, 7.667, 23.226], [10.112, 2.419, 16.801], [6.455, 5.086, 22.116], [8.044, 0.879, 19.081], [6.138, 3.87, 15.611], [8.079, 7.095, 19.745], [0.743, 4.147, 17.221], [6.096, 2.652, 17.261], [4.729, 3.911, 18.102], [8.215, 8.916, 21.644], [7.037, 2.604, 19.202], [1.205, 6.196, 21.836], [9.956, 10.331, 22.129], [1.207, 8.917, 21.643], [2.683, 3.929, 18.138], [6.77, 5.332, 20.006], [9.959, 8.963, 23.606], [2.955, 8.965, 23.599], [8.204, 2.42, 23.221], [2.953, 3.718, 23.592], [0.697, 7.189, 17.169], [8.449, 4.12, 19.162], [9.954, 3.716, 23.597], [4.704, 0.947, 21.832], [1.31, 1.628, 16.112], [5.647, 6.638, 16.592], [6.5, 10.384, 19.998], [9.439, 0.48, 17.276], [4.703, 9.317, 19.534], [2.852, 0.591, 16.828], [4.706, 6.2, 21.828], [6.402, 10.263, 14.823], [6.452, 3.716, 23.587], [9.76, 2.457, 18.94], [2.953, 10.333, 22.125], [1.797, 8.879, 14.331], [2.96, 6.522, 23.645], [8.287, 8.648, 16.395], [8.207, 0.943, 21.837], [9.754, 5.476, 20.039], [4.388, 9.858, 17.659], [2.737, 5.146, 19.658], [2.954, 1.277, 23.648], [8.196, 3.569, 17.127], [1.202, 0.945, 21.838], [4.702, 3.673, 21.633], [6.454, 10.334, 22.125], [9.783, 5.198, 14.948], [6.456, 6.523, 23.644], [0.229, 9.283, 15.343], [8.21, 3.668, 21.635], [8.207, 6.196, 21.833], [10.074, 8.98, 17.285], [1.18, 0.757, 19.568], [4.703, 2.423, 23.217], [4.708, 7.669, 23.223], [9.955, 6.521, 23.649], [9.956, 5.083, 22.121], [9.606, 8.163, 19.083], [1.206, 7.668, 23.227], [9.254, 2.167, 14.926], [6.457, 8.965, 23.597], [3.626, 7.657, 19.261], [4.706, 8.922, 21.641], [6.452, 1.276, 23.645], [1.046, 5.778, 15.91], [3.761, 3.607, 13.779], [6.43, 6.158, 14.017], [4.39, 1.805, 16.359], [1.213, 3.555, 12.97], [8.569, 10.506, 14.995], [1.359, 9.946, 18.042], [9.71, 3.635, 13.459], [9.857, 10.594, 20.034], [6.121, 8.945, 16.574], [4.912, 1.282, 14.036], [8.167, 5.955, 18.065], [6.899, 0.748, 17.389], [5.049, 6.069, 18.746], [1.369, 7.206, 19.566], [3.189, 10.057, 15.067], [7.682, 5.519, 16.015], [2.937, 10.344, 20.079], [1.285, 9.738, 12.628], [4.552, 5.262, 15.067], [9.127, 9.936, 13.034]]}, "notes_on_the_results": {"known_limit": "Where our DFT code holds a lanthanide's 4f shell in the core, it uses pslibrary's PAW files with an added f projector. That projector was set by agreement with VASP, so a repeat in VASP isn't wholly independent. "}, "run_times": ["melt and quench of 2 cells with the learned potential PET-MAD, 64 runs (164 atoms): 2,496 to 7,906 s each on 4 vCPUs (AMD EPYC, Intel Xeon).", "r²SCAN relaxation in our DFT code, 128 runs (164 atoms): 144 to 1,318 s each on 16 vCPUs (AMD EPYC, Intel Xeon).", "HSE06 single point in our DFT code, 4 runs (164 atoms): 440 to 667 s each on 16 vCPUs (AMD EPYC)."]}